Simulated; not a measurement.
{"formula": "TaRhPt3", "space_group": "C2/c", "property": "relaxed structure and formation energy", "method": {"name": "r²SCAN", "program": "dft", "known_error": "On alloys and other crystals with few anions or none in our tests, it missed measured formation enthalpies by 0.05 eV per atom and volumes by 1.5% on average. Its competing phases and elements may have used any of our builds. Put on one zero, their energies agreed within 0.13 meV per atom in nine of ten, but about one magnetic run in fifty ended in another state."}, "notes": ["A learned potential took the relaxation's first steps, and DFT finished it. No distortion of lower symmetry was looked for, except any that an order of spins or orbitals brings, so the crystal may be unstable against one.", "The values with spin–orbit coupling rest on a further run, with no atom moved. All the others leave it out.", "The hull is built from a list of measured and predicted phases of these elements, in the same method. Most of those were relaxed by a learned potential and then loosely by DFT, which in a few left the potential's cell as it was.", "In our tests the cohesive energies of 22 transition metals missed by 0.4 eV per atom on average, and a compound carries its elements' errors in proportion.", "The states at the Fermi level are averaged over about 0.1 eV.", "A label such as Pt1 counts that element's sites, in the structure's order.", "The formation energy is relative to bcc Ta, fcc Rh and fcc Pt.", "Our list of phases has no other structure of this formula, so none was compared."], "values": {"formation_energy_eV_per_atom": -0.581, "energy_above_hull_meV_per_atom": 57, "cohesive_energy_eV_per_atom": 6.67, "band_gap_eV": 0.0, "states_at_fermi_level_per_eV_per_atom": 0.98, "unenhanced_sommerfeld_coefficient_mJ_per_K2_per_mol_of_atoms": 2.32, "density_g_per_cm3": 18.93, "volume_Å3_per_atom": 15.25, "magnetic_order": "none", "formation_energy_with_spin_orbit_eV_per_atom": -0.576, "band_gap_with_spin_orbit_eV": 0.0, "states_at_fermi_level_with_spin_orbit_per_eV_per_atom": 0.91, "dimensions_of_bonding": 3, "is_polar": false, "nearest_neighbours_Å": {"Pt–Pt": 2.73, "Ta–Rh": 2.75}, "neighbours": {"Ta": "3 Rh (1 at 2.75 and 2 at 2.76 Å) and 9 Pt (4 at 2.77, 4 at 2.79 and 1 at 2.85 Å) [cuboctahedron]", "Rh": "3 Ta (1 at 2.75 and 2 at 2.76 Å) and 9 Pt at 2.75 to 2.85 Å [cuboctahedron]", "Pt1": "7 Pt at 2.73 to 2.83 Å, 3 Rh (2 at 2.78 and 1 at 2.85 Å) and 2 Ta at 2.79 Å [cuboctahedron]", "Pt2": "4 Pt (1 at 2.73, 2 at 2.76 and 1 at 2.78 Å), 4 Rh (2 at 2.75 and 2 at 2.80 Å) and 4 Ta (2 at 2.77 and 2 at 2.79 Å) [cuboctahedron]", "Pt3": "7 Pt (2 at 2.76, 1 at 2.78 and 4 at 2.83 Å), 3 Ta (2 at 2.77 and 1 at 2.85 Å) and 2 Rh at 2.78 Å [cuboctahedron]"}, "shortest_distances_of_other_pairs_Å": {"Rh–Rh": 3.89, "Ta–Ta": 3.9}, "lowest_mixture_of_other_formulas": [{"formula": "TaRhPt2", "space_group": "Cmcm", "share_of_atoms": 0.64, "formation_energy_eV_per_atom": -0.75, "structure_is_from": "our own calculations"}, {"formula": "TaPt8", "space_group": "I4/mmm", "share_of_atoms": 0.18, "formation_energy_eV_per_atom": -0.445, "structure_is_by_analogy": true}, {"formula": "TaRh2Pt6", "space_group": "P4_2/mnm", "share_of_atoms": 0.18, "formation_energy_eV_per_atom": -0.434, "structure_is_from": "Alexandria"}], "energy_above_that_mixture_meV_per_atom": 57}, "structure": {"cell": {"a": 4.839, "b": 13.956, "c": 4.816, "beta": 110.33}, "sites": [["Ta", "4e", 0, 0.1511, 0.25], ["Rh", "4e", 0, 0.3481, 0.25], ["Pt", "4e", 0, 0.5522, 0.25], ["Pt", "4e", 0, 0.7476, 0.25], ["Pt", "4e", 0, 0.9466, 0.25]], "relaxed_in": "r²SCAN", "before_relaxation": {"source": "a calculated one from the Alexandria database", "space_group": "C2/c", "cell": {"a": 4.878, "b": 14.051, "c": 4.86, "beta": 110.43}, "sites": [["Ta", "4e", 0, 0.1508, 0.25], ["Rh", "4e", 0, 0.3478, 0.25], ["Pt", "4e", 0, 0.5518, 0.25], ["Pt", "4e", 0, 0.7475, 0.25], ["Pt", "4e", 0, 0.9468, 0.25]]}}, "notes_on_the_results": {"notes": ["No lower state came from starting with parallel or opposed spins."]}, "run_times": {"relaxation_and_ground_state": ["The learned potential PET-MAD, first guess at the structure, which DFT may not use (10 atoms): 19 s on 4 vCPUs (AMD EPYC).", "r²SCAN single point, 2 runs (10 atoms): 10 s (240 k-points, light settings) and 14 s (60 k-points, spin-polarised) on 4 vCPUs.", "r²SCAN single point, 17 runs: from 7 s (10 atoms, 240 k-points, spin-polarised, light settings) to 59 s (20 atoms, 120 k-points, spin-polarised, light settings) on 16 vCPUs, summing to 4.5 min.", "r²SCAN relaxation, 2 runs (10 atoms): 11 s (600 k-points, 4 steps) and 17 s (240 k-points, 5 steps) on 16 vCPUs.", "r²SCAN single point with band energies (10 atoms, 336 k-points, bands at 485 k-points): 13 s on 16 vCPUs (AMD EPYC).", "r²SCAN single point with density of states (10 atoms, 160 k-points, 1,280-point k-mesh for the density of states): 9 s on 16 vCPUs (AMD EPYC).", "r²SCAN+SOC single point with density of states (10 atoms, 160 k-points, 1,280-point k-mesh for the density of states): 38 s on 16 vCPUs (AMD EPYC).", "Together these used 98 vCPU-minutes."]}}